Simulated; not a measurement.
{"formula": "Rb3RhF6", "space_group": "C2/m", "property": "band gap", "method": {"name": "HSE06, without phonons or spin–orbit coupling, but for the values that name the coupling", "program": "dft", "known_error": "In our tests on 13 compounds of Ru, Rh or Os without moments, to which it gave under 2.3 eV, HSE06's gap was always wider than the measured one, by 0.35 eV on average."}, "notes": ["If this gap lies between the filled and the empty d levels of Rh, excitations within that shell can absorb light far below it.", "The change that spin–orbit coupling makes to the gap is from HSE06 made self-consistent with it.", "Coordinates of k are in the reciprocal axes of the conventional cell."], "caution": "The crystal's structure or ground state is in some doubt; see the notes after the results.", "structure": {"cell": {"a": 10.83, "b": 6.24, "c": 6.607, "beta": 123.21}, "sites": [["Rb", "2a", 0, 0, 0], ["Rb", "4i", 0.2388, 0, 0.7312], ["Rh", "2d", 0, 0.5, 0.5], ["F", "4i", 0.2942, 0, 0.2094], ["F", "8j", 0.0516, 0.2763, 0.3444]], "relaxed_in": "r²SCAN", "starting_structure": "a calculated one from the Alexandria database"}, "values": {"band_gap_eV": 4.7, "gap_type": "direct", "valence_top_at": "zone-boundary point k = (1, 0, 0)", "conduction_bottom_at": "zone-boundary point k = (1, 0, 0)", "least_direct_gap_eV": 4.7, "band_gap_with_spin_orbit_eV": 4.59, "gap_type_with_spin_orbit": "indirect, but nearly direct", "valence_top_with_spin_orbit_at": "zone-boundary point k = (0.5, 0.5, 0)", "least_direct_gap_with_spin_orbit_eV": 4.6}, "ground_state": {"method": "r²SCAN", "program": "dft", "energy_above_hull_meV_per_atom": 0, "band_gap_eV": 2.8, "magnetic_order": "none"}, "notes_on_the_results": {"notes": ["The valence bands are as high at the zone-boundary point k = (1, 0, −0.5), to within 0.01 eV.", "The remaining notes are on the crystal's structure and ground state.", "The crystal's relaxation moved far from the starting structure.", "The crystal's relaxation began in space group P-1 with 10 atoms in the primitive cell, and ended within 0.03 Å of the higher symmetry of space group C2/m."]}, "run_times": {"this_property": ["HSE06 single point with band energies, 2 runs (10 atoms): 17 s (3×3×3 k-mesh, bands at 10 k-points) and 22 s (60 k-points, bands at 9 k-points) on 16 vCPUs (Intel Xeon).", "r²SCAN+SOC single point with band energies (10 atoms, 48 k-points, with a search for the band edges over many further k-points): 6 s on 16 vCPUs (AMD EPYC).", "HSE06+SOC single point with band energies (10 atoms, 3×3×3 k-mesh, bands at 3 k-points): 56 s on 16 vCPUs (Intel Xeon).", "Together these used 27 vCPU-minutes."]}}